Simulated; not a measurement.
{"formula": "HfAu8", "space_group": "I4/mmm", "property": "relaxed structure and formation energy", "method": {"name": "r²SCAN", "program": "dft", "known_error": "On alloys and other crystals with few anions or none in our tests, it missed measured formation enthalpies by 0.05 eV per atom and volumes by 1.5% on average. Its competing phases and elements may have used any of our builds. Put on one zero, their energies agreed within 0.13 meV per atom in nine of ten, but about one magnetic run in fifty ended in another state."}, "notes": ["A learned potential took the relaxation's first steps, and DFT finished it. No distortion of lower symmetry was looked for, except any that an order of spins or orbitals brings, so the crystal may be unstable against one.", "The values with spin–orbit coupling rest on a further run, with no atom moved. All the others leave it out.", "The hull is built from a list of measured and predicted phases of these elements, in the same method. Most of those were relaxed by a learned potential and then loosely by DFT, which in a few left the potential's cell as it was.", "In our tests the cohesive energies of 22 transition metals missed by 0.4 eV per atom on average, and a compound carries its elements' errors in proportion.", "The states at the Fermi level are averaged over about 0.1 eV.", "A label such as Au1 counts that element's sites, in the structure's order.", "The formation energy is relative to hcp Hf and fcc Au.", "Our list of phases has no other structure of this formula, so none was compared."], "structure": {"cell": {"a": 8.909, "c": 4.059}, "sites": [["Hf", "2a", 0, 0, 0], ["Au", "8h", 0.3372, 0.3372, 0], ["Au", "8i", 0.3298, 0, 0]], "relaxed_in": "r²SCAN", "before_relaxation": {"source": "a calculated one from the Alexandria database", "space_group": "I4/mmm", "cell": {"a": 9.027, "c": 4.068}, "sites": [["Hf", "2a", 0, 0, 0], ["Au", "8h", 0.3374, 0.3374, 0], ["Au", "8i", 0.3296, 0, 0]]}}, "values": {"formation_energy_eV_per_atom": -0.177, "energy_above_hull_meV_per_atom": 64, "cohesive_energy_eV_per_atom": 3.93, "band_gap_eV": 0.0, "states_at_fermi_level_per_eV_per_atom": 0.4, "unenhanced_sommerfeld_coefficient_mJ_per_K2_per_mol_of_atoms": 0.95, "density_g_per_cm3": 18.08, "volume_Å3_per_atom": 17.9, "magnetic_order": "none", "formation_energy_with_spin_orbit_eV_per_atom": -0.186, "band_gap_with_spin_orbit_eV": 0.0, "states_at_fermi_level_with_spin_orbit_per_eV_per_atom": 0.41, "dimensions_of_bonding": 3, "is_polar": false, "nearest_neighbours_Å": {"Hf–Au": 2.89, "Au–Au": 2.9}, "neighbours": {"Hf": "12 Au (8 at 2.89 and 4 at 2.94 Å) [cuboctahedron]", "Au1": "2 Hf at 2.89 Å and 10 Au (6 at 2.90, 2 at 2.99 and 2 at 3.01 Å) [cuboctahedron]", "Au2": "11 Au at 2.90 to 3.03 Å and 1 Hf at 2.94 Å [cuboctahedron]"}, "lowest_mixture_of_other_formulas": [{"formula": "HfAu4", "space_group": "Pnma", "share_of_atoms": 0.556, "formation_energy_eV_per_atom": -0.433, "structure_is_by_analogy": true}, {"formula": "Au", "share_of_atoms": 0.444}], "energy_above_that_mixture_meV_per_atom": 64}, "notes_on_the_results": {"notes": ["The relaxed crystal is itself among the listed phases, one from Alexandria.", "No lower state came from starting with parallel or opposed spins."]}, "run_times": {"relaxation_and_ground_state": ["The learned potential PET-MAD, first guess at the structure, which DFT may not use (9 atoms): 19 s on 4 vCPUs (AMD EPYC).", "r²SCAN single point, 7 runs: from 8 s (9 atoms, 192 k-points, light settings) to 23 s (18 atoms, 96 k-points, spin-polarised, light settings) on 4 vCPUs (AMD EPYC), summing to 1.8 min.", "r²SCAN single point, 2 runs (18 atoms, 96 k-points, spin-polarised, light settings): 19 to 21 s each on 16 vCPUs.", "r²SCAN relaxation (9 atoms, 320 k-points, 5 steps): 9 s on 16 vCPUs (AMD EPYC).", "r²SCAN single point with band energies (9 atoms, 320 k-points, bands at 145 k-points): 11 s on 16 vCPUs (AMD EPYC).", "r²SCAN single point with density of states (9 atoms, 192 k-points, 1,536-point k-mesh for the density of states): 19 s on 4 vCPUs (AMD EPYC).", "r²SCAN+SOC single point with density of states (9 atoms, 192 k-points, 1,536-point k-mesh for the density of states): 25 s on 16 vCPUs (AMD EPYC).", "Together these used 32 vCPU-minutes."]}}